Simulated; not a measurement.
{"formula": "W2Cr4Al3C3", "space_group": "C2/c", "property": "relaxed structure and formation energy", "method": {"name": "r²SCAN", "program": "dft", "known_error": "On magnetic metals in our tests, it missed measured formation enthalpies by 0.08 eV per atom and volumes by 2% on average. Its competing phases and elements may have used any of our builds. Put on one zero, their energies agreed within 0.13 meV per atom in nine of ten, but about one magnetic run in fifty ended in another state."}, "notes": ["A learned potential took the relaxation's first steps, and DFT finished it. No distortion of lower symmetry was looked for, except any that an order of spins or orbitals brings, so the crystal may be unstable against one.", "The values with spin–orbit coupling rest on a further run, with no atom moved and the spins started along c. All the others leave it out.", "The hull is built from a list of measured and predicted phases of these elements, in the same method. Most of those were relaxed by a learned potential and then loosely by DFT, which in a few left the potential's cell as it was.", "In our tests the cohesive energies of 22 transition metals missed by 0.4 eV per atom on average, and a compound carries its elements' errors in proportion.", "The states at the Fermi level are averaged over about 0.1 eV.", "A label such as Cr1 counts that element's sites, in the structure's order.", "The formation energy is relative to bcc W, antiferromagnetic bcc Cr, fcc Al and graphite.", "Our list of phases has no other structure of this formula, so none was compared.", "r²SCAN puts the magnetic metals Cr, Fe and Co too low in energy beside many of their compounds, so one that has been made can seem unstable, most of all where that element is among its competing phases. In our tests, the formation energies of CoSb, Co₂P, Zr₂Co, HfCo₂, FeGe, FeSi and Cr₃Si lay about 0.1 to 0.2 eV per atom above measured ones, but those of Pt's alloys with Cr or Fe (CrPt₃, FePt, FePt₃ and Fe₃Pt) lay about as far below.", "r²SCAN can give a metal moments that are too large, or that the real one lacks, and can choose the wrong order."], "structure": {"cell": {"a": 8.769, "b": 5.076, "c": 13.187, "beta": 102.78}, "sites": [["W", "8f", 0.0527, 0.0875, 0.9066], ["Cr", "8f", 0.1113, 0.4124, 0.0852], ["Cr", "8f", 0.2197, 0.4105, 0.4146], ["Al", "4e", 0, 0.5447, 0.25], ["Al", "8f", 0.1835, 0.0983, 0.2499], ["C", "4c", 0.25, 0.25, 0], ["C", "8f", 0.0851, 0.2521, 0.5005]], "relaxed_in": "r²SCAN", "before_relaxation": {"source": "a calculated one from the Open Quantum Materials Database", "space_group": "C2/c", "cell": {"a": 8.783, "b": 5.068, "c": 13.077, "beta": 102.94}, "sites": [["W", "8f", 0.0507, 0.0831, 0.903], ["Cr", "8f", 0.1106, 0.4157, 0.0821], ["Cr", "8f", 0.2232, 0.4171, 0.4179], ["Al", "4e", 0, 0.532, 0.25], ["Al", "8f", 0.1925, 0.1093, 0.2501], ["C", "4c", 0.25, 0.25, 0], ["C", "8f", 0.0846, 0.2538, 0.5]]}}, "values": {"formation_energy_eV_per_atom": -0.094, "energy_above_hull_meV_per_atom": 84, "cohesive_energy_eV_per_atom": 5.39, "band_gap_eV": 0.0, "states_at_fermi_level_per_eV_per_atom": 0.48, "unenhanced_sommerfeld_coefficient_mJ_per_K2_per_mol_of_atoms": 1.13, "density_g_per_cm3": 8.04, "volume_Å3_per_atom": 11.93, "magnetic_order": "antiferromagnetic", "kind_of_order_is_decided_in_this_method": true, "net_moment_μB_per_formula_unit": 0.0, "formation_energy_with_spin_orbit_eV_per_atom": -0.085, "band_gap_with_spin_orbit_eV": 0.0, "states_at_fermi_level_with_spin_orbit_per_eV_per_atom": 0.48, "dimensions_of_bonding": 3, "is_polar": false, "nearest_neighbours_Å": {"Cr–C": 1.98, "W–C": 2.06, "Cr–Al": 2.65}, "neighbours": {"W": "3 C (1 at 2.06, 1 at 2.08 and 1 at 2.10 Å), 3 Al (1 at 2.74 and 2 at 2.75 Å), 8 Cr at 2.83 to 2.95 Å and 1 W at 2.95 Å", "Cr1 and Cr2": "3 C at 1.98 to 2.04 Å, 3 Al at 2.65 to 2.67 Å, 5 Cr at 2.73 to 2.95 Å and 4 W at 2.83 to 2.95 Å", "Al1 and Al2": "4 Cr at 2.65 to 2.67 Å, 2 W at 2.74 to 2.75 Å and 6 Al (4 at 2.78 to 2.79 and 2 at 3.22 to 3.24 Å)", "C1 and C2": "4 Cr at 1.98 to 2.04 Å and 2 W at 2.06 to 2.10 Å [CCr₄W₂ octahedron, angles 87 to 93°]"}, "lowest_mixture_of_other_formulas": [{"formula": "CrAl", "space_group": "Pm-3m", "share_of_atoms": 0.444, "formation_energy_eV_per_atom": -0.232, "structure_is_by_analogy": true}, {"formula": "WC", "space_group": "P-6m2", "share_of_atoms": 0.333, "formation_energy_eV_per_atom": -0.177, "structure_is_from": "the Materials Project"}, {"formula": "Cr4Al", "space_group": "I4/m", "share_of_atoms": 0.139, "formation_energy_eV_per_atom": -0.113, "structure_is_from": "Alexandria"}, {"formula": "C", "share_of_atoms": 0.083}], "energy_above_that_mixture_meV_per_atom": 84}, "notes_on_the_results": {"notes": ["Through its 3 C, W shares edges with 1 W and 2 Cr, and corners with 1 W (W–C–W 180°) and 8 Cr. Through its 3 C, each Cr shares edges with 1 W and 2 Cr, and corners with 4 W and 5 Cr (Cr–C–Cr 93 to 180°). That count leaves out Al."]}, "run_times": {"relaxation_and_ground_state": ["The learned potential PET-OMat, first guess at the structure, which DFT may not use (24 atoms): 11 s on 4 vCPUs (AMD EPYC).", "r²SCAN single point (24 atoms, 36 k-points, spin-polarised): 45 s on 4 vCPUs (AMD EPYC).", "r²SCAN single point, 68 runs: from 11 s (24 atoms, 192 k-points, light settings) to 4.2 min (48 atoms, 96 k-points, spin-polarised, light settings) on 16 vCPUs, summing to 85 min.", "r²SCAN relaxation, 6 runs (spin-polarised): from 39 s (24 atoms, 120 k-points, 8 steps) to 2.8 min (48 atoms, 80 k-points, 7 steps) on 16 vCPUs, summing to 9.1 min.", "r²SCAN single point, 2 runs (24 atoms, 192 k-points, spin-polarised, light settings): 2.3 to 2.5 min each on 16 vCPUs (AMD EPYC).", "r²SCAN single point (24 atoms, 192 k-points, spin-polarised, light settings): 3.8 min on 32 vCPUs (AMD EPYC).", "r²SCAN single point, with its SCF unconverged (24 atoms, 192 k-points, spin-polarised, light settings): 13 min on 16 vCPUs (AMD EPYC).", "r²SCAN relaxation (24 atoms, 120 k-points, spin-polarised, 14 steps): 12 min on 16 vCPUs (AMD EPYC).", "r²SCAN single point with band energies (48 atoms, 150 k-points, bands at 150 k-points, spin-polarised): 2.5 min on 16 vCPUs (AMD EPYC).", "r²SCAN single point with density of states (48 atoms, 36 k-points, 288-point k-mesh for the density of states, spin-polarised): 75 s on 16 vCPUs (AMD EPYC).", "r²SCAN+SOC single point with density of states (48 atoms, 36 k-points, 288-point k-mesh for the density of states): 4.9 min on 16 vCPUs (AMD EPYC).", "Together these used 38 vCPU-hours."]}}